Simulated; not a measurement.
{"formula": "C18H36I20N4", "space_group": "P-1", "property": "orbital make-up of the electronic states", "method": {"name": "r²SCAN+rVV10, with Löwdin's projections of the states", "program": "our DFT code", "known_error": "In our tests on 61 crystals, our DFT code and VASP agreed within 0.05 eV on a centre and 1 point on a share nine times in ten, but another choice of orbitals often changes a share by 10 to 60% of itself, and typically moves a centre by 0.1 eV, or by 0.3 for an early metal's d and 0.7 for a metal's p."}, "notes": ["Our DFT code projects the states on free atoms' orbitals, made orthogonal by Löwdin's method, and our own script averages over energy, so counts and shares are approximate.", "A shell's centre is the mean energy of the middle 80% of its filled states, over all its element's atoms, and its marks are the means around their 10% and 90% points. Its count includes its share of the bonds, so a formally empty shell has one too.", "What a shell has below the lowest energy that is counted, as in the 2s bands of N, O and F, is left out, so its count can be short.", "Energies are from the valence-band top, and states are counted down to −12 eV. A shell may have gaps between its marks, so its centre is a mean and needn't be a level. Weight in a distant band can pull a mark far out, and the centre too.", "The shares of the highest filled and the lowest empty state are means over any states that are degenerate with them. Those within 0.3 eV can differ, since a flatter band nearby can outweigh that state.", "The rest of the states lies in shells that aren't named, such as most elements' outer s, or in no orbital, as between the atoms.", "These states are calculated without spin–orbit coupling, which would split I 5p.", "The remaining notes are on the crystal's structure and ground state.", "With spin–orbit coupling a gap in r²SCAN+rVV10 is usually too narrow, so it needn't be nearer the real one than the gap without."], "caution": "The crystal's structure or ground state is in some doubt; see the notes after the results.", "values": {"filled_shells": {"C 2p": {"electrons_per_atom": 2.9, "centre_eV": -5.74, "lower_mark_eV": -9.0, "upper_mark_eV": -3.2}, "H 1s": {"electrons_per_atom": 0.7, "centre_eV": -5.69, "lower_mark_eV": -9.3, "upper_mark_eV": -3.3}, "N 2p": {"electrons_per_atom": 2.7, "centre_eV": -6.0, "lower_mark_eV": -9.2, "upper_mark_eV": -1.8}, "I 5p": {"electrons_per_atom": 5.0, "centre_eV": -1.77, "lower_mark_eV": -4.1, "upper_mark_eV": -0.4}}, "shares_within_0.3_eV_of_the_valence_band_top_percent": {"I 5p": 98, "the rest": 1}, "shares_within_0.3_eV_of_the_conduction_band_bottom_percent": {"I 5p": 93, "the rest": 6}, "shares_of_the_highest_filled_state_percent": {"I 5p": 99, "the rest": 1}, "shares_of_the_lowest_empty_state_percent": {"I 5p": 92, "the rest": 7}}, "structure": {"cell": {"a": 9.165, "b": 9.553, "c": 15.173, "alpha": 92.19, "beta": 94.53, "gamma": 90.99}, "sites": [["C", "2i", 0.0445, 0.1028, 0.1129], ["C", "2i", 0.0708, 0.0248, 0.0259], ["C", "2i", 0.0714, 0.1454, 0.3075], ["C", "2i", 0.0893, 0.2125, 0.4019], ["C", "2i", 0.1683, 0.3569, 0.2452], ["C", "2i", 0.1629, 0.4264, 0.3384], ["C", "2i", 0.1909, 0.1257, 0.1652], ["C", "2i", 0.3367, 0.1809, 0.3035], ["C", "2i", 0.346, 0.2657, 0.3918], ["H", "2i", -0.0134, 0.258, 0.4194], ["H", "2i", -0.0101, 0.2015, 0.0994], ["H", "2i", 0.0332, 0.8286, 0.7265], ["H", "2i", 0.0284, 0.9608, 0.8505], ["H", "2i", 0.0536, 0.4638, 0.3486], ["H", "2i", 0.0668, 0.3707, 0.2042], ["H", "2i", 0.0819, 0.0319, 0.3074], ["H", "2i", 0.1227, 0.1357, 0.4504], ["H", "2i", 0.1326, 0.0933, 0.9853], ["H", "2i", 0.1397, 0.9341, 0.0397], ["H", "2i", 0.2404, 0.0249, 0.179], ["H", "2i", 0.24, 0.5148, 0.3476], ["H", "2i", 0.2602, 0.3962, 0.2109], ["H", "2i", 0.2663, 0.1862, 0.1284], ["H", "2i", 0.3456, 0.0687, 0.3129], ["H", "2i", 0.3783, 0.1991, 0.4465], ["H", "2i", 0.42, 0.2141, 0.2607], ["H", "2i", 0.4255, 0.3522, 0.3923], ["N", "2i", 0.1896, 0.2021, 0.2544], ["N", "2i", 0.202, 0.3247, 0.4063], ["I", "2i", 0.046, 0.7456, 0.2192], ["I", "2i", 0.1421, 0.5408, 0.9866], ["I", "2i", 0.2309, 0.448, 0.5547], ["I", "2i", 0.2795, 0.5945, 0.7187], ["I", "2i", 0.2815, 0.0132, 0.6171], ["I", "2i", 0.2969, 0.8578, 0.459], ["I", "2i", 0.2882, 0.2008, 0.7979], ["I", "2i", 0.3533, 0.7301, 0.2312], ["I", "2i", 0.383, 0.9275, 0.8831], ["I", "2i", 0.4857, 0.6754, 0.9581]], "relaxed_in": "r²SCAN+rVV10", "starting_structure": "a measured one from the Crystallography Open Database"}, "ground_state": {"method": "r²SCAN+rVV10", "program": "our DFT code", "energy_above_hull_meV_per_atom": 119, "magnetic_order": "none"}, "notes_on_the_results": {"notes": ["The remaining notes are on the crystal's structure and ground state.", "The ground state's band edges weren't searched for again with spin–orbit coupling, so its gap with that may be too wide.", "At its size, the gap in r²SCAN+rVV10 is typically 20 to 40% too narrow, by our tests, and can be under half the real one."]}, "run_times": {"this_property": ["Our DFT code, r²SCAN+rVV10 single point with density of states (78 atoms, 3×3×3 k-mesh, 144-point k-mesh for the density of states): 17 min on 16 vCPUs (AMD EPYC)."]}}